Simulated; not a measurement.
{"formula": "TeSe2", "space_group": "P2_1", "property": "Seebeck coefficient against doping and temperature", "of": {"carriers": "holes"}, "method": {"name": "Boltzmann equation at a constant relaxation time, on HSE06's bands with spin–orbit coupling, as our own script fitted them to its levels and r²SCAN's", "program": "The DFT code and BoltzTraP2 26.3.1", "known_error": "In our tests on 16 doped crystals with gaps under 1 eV in r²SCAN, it missed 66 measured coefficients by 20 μV/K in the median, and nine in ten by under 70. Our checks add no k-points between the lines that a note describes, so a value can occasionally be off by several times what they show, above all where many bands cross near an edge, as in a supercell."}, "notes": ["Each mass is that of one parabolic band with as many holes and the same conductivity or Seebeck coefficient.", "The values without an axis are for grains of all orientations side by side. In so low a symmetry the axes are the conductivity's principal ones, which are found anew at each doping and temperature.", "While one sign of carrier conducts, the coefficient depends on how the relaxation time changes with energy, and not on its length. The second set of values has scattering in proportion to the density of states, which in doped crystals missed measurements by more, nearly always falling short, and sometimes had the wrong sign.", "Doping only moves the Fermi level in the static crystal's bands, which is crude at 10²¹ per cm³. Phonon drag and polarons are left out, and whether the crystal can be so doped or so heated isn't calculated.", "The remaining notes are on the crystal's structure and ground state.", "Without spin–orbit coupling, a narrow gap in r²SCAN+rVV10 of a compound of Sb, Te, Hg or Tl can be too wide as well as too narrow."], "structure": {"cell": {"a": 5.245, "b": 4.15, "c": 8.799, "beta": 102.66}, "sites": [["Te", "2a", 0.0989, 0, 0.2296], ["Se", "2a", 0.2839, 0.8975, 0.8781], ["Se", "2a", 0.489, 0.391, 0.331]], "relaxed_in": "r²SCAN+rVV10", "starting_structure": "a calculated one from the Alexandria database"}, "values": {"net_doping_per_cm3": [1e+18, 1e+19, 1e+20, 1e+21], "seebeck_coefficient_microvolt_per_K": {"300 K": [453, 263, 126, 29], "600 K": [578, 382, 202, 60], "900 K": [637, 442, 251, 88]}, "seebeck_coefficient_with_scattering_by_density_of_states_microvolt_per_K": {"300 K": [382, 187, 52, 3], "600 K": [488, 293, 126, 16], "900 K": [555, 360, 176, 33]}, "seebeck_coefficient_by_axis_microvolt_per_K": {"best conducting": {"300 K": [452, 262, 126, 32], "600 K": [579, 383, 204, 66], "900 K": [642, 446, 256, 98]}, "second": {"300 K": [456, 266, 128, 33], "600 K": [577, 381, 199, 64], "900 K": [630, 434, 241, 89]}, "third": {"300 K": [451, 260, 124, 21], "600 K": [578, 382, 203, 46], "900 K": [637, 444, 253, 70]}}, "conductivity_over_relaxation_time_1e18_per_ohm_m_s": {"300 K": [0.08, 0.79, 6.9, 51], "600 K": [0.069, 0.68, 6.4, 49], "900 K": [0.061, 0.6, 5.8, 45]}, "conductivity_over_relaxation_time_by_axis_1e18_per_ohm_m_s": {"best conducting": {"300 K": [0.11, 1.1, 9.1, 71], "600 K": [0.092, 0.91, 8.6, 68], "900 K": [0.082, 0.82, 7.9, 64]}, "second": {"300 K": [0.068, 0.67, 6.0, 43], "600 K": [0.059, 0.58, 5.5, 41], "900 K": [0.051, 0.51, 4.9, 37]}, "third": {"300 K": [0.065, 0.64, 5.5, 40], "600 K": [0.055, 0.55, 5.1, 38], "900 K": [0.049, 0.49, 4.7, 34]}}, "undoped_seebeck_coefficient_microvolt_per_K": {"600 K": 253, "900 K": 193}, "undoped_seebeck_coefficient_with_scattering_by_density_of_states_microvolt_per_K": {"600 K": 461, "900 K": 350}, "undoped_seebeck_coefficient_by_axis_microvolt_per_K": {"best conducting": {"600 K": 434, "900 K": 304}, "second": {"600 K": -71, "900 K": -9}, "third": {"600 K": 395, "900 K": 273}}, "undoped_conductivity_over_relaxation_time_1e18_per_ohm_m_s": {"600 K": 3.8e-05, "900 K": 0.0045}, "undoped_conductivity_over_relaxation_time_by_axis_1e18_per_ohm_m_s": {"best conducting": {"600 K": 4.6e-05, "900 K": 0.0055}, "second": {"600 K": 3.9e-05, "900 K": 0.0044}, "third": {"600 K": 3e-05, "900 K": 0.0035}}, "undoped_carriers_of_each_sign_per_cm3": {"600 K": 340000000000000.0, "900 K": 4.5e+16}, "fermi_level_below_the_valence_band_top_eV": {"300 K": [-0.07, -0.01, 0.09, 0.32], "600 K": [-0.21, -0.09, 0.05, 0.3], "900 K": [-0.37, -0.19, 0.0, 0.28]}, "conductivity_mass_in_electron_masses": {"300 K": [0.35, 0.36, 0.41, 0.55], "600 K": [0.41, 0.41, 0.44, 0.58], "900 K": [0.47, 0.47, 0.48, 0.63]}, "seebeck_mass_in_electron_masses": {"300 K": [0.73, 0.75, 1.0, 0.98], "600 K": [0.96, 0.98, 1.1, 1.0], "900 K": [1.0, 1.0, 1.1, 1.0]}, "highest_power_factor_over_relaxation_time_1e10_W_per_m_K2_s": {"300 K": 12, "600 K": 30, "900 K": 46}, "doping_at_that_power_factor_per_cm3": {"300 K": 2e+20, "600 K": 2e+20, "900 K": 3e+20}, "seebeck_coefficient_at_that_power_factor_microvolt_per_K": {"300 K": 99, "600 K": 144, "900 K": 158}, "with_a_coefficient_of_at_least_100_microvolt_per_K": {"highest_power_factor_over_relaxation_time_1e10_W_per_m_K2_s": {"300 K": 12}, "doping_at_that_power_factor_per_cm3": {"300 K": 2e+20}, "seebeck_coefficient_at_that_power_factor_microvolt_per_K": {"300 K": 101}}, "gap_of_these_bands_eV": 1.25}, "ground_state": {"method": "r²SCAN+rVV10", "program": "dft", "energy_above_hull_meV_per_atom": 28, "magnetic_order": "none"}, "notes_on_the_results": {"notes": ["The bands are r²SCAN's, corrected by a fit to HSE06's own levels at 45 k-points. Near the edges the fit misses a point that is left out of it by about 7 meV, on average.", "The bands have a gap of 1.25 eV, against a gap of 0.87 eV in r²SCAN with spin–orbit coupling.", "Within 0.3 eV of their top, the valence bands have maxima at a point near k = (0.4, 0.34, −0.65) (4 valleys, in one spin–orbit branch), at the zone-boundary point k = (0.5, 0.5, −0.5) (one valley, in one spin–orbit branch, 0.08 eV lower), at a point near k = (0.42, 0.34, −0.63) (4 valleys, in one spin–orbit branch, 0.10 eV lower) and at a point near k = (0.5, 0.47, −0.5) (2 valleys, in one spin–orbit branch, 0.19 eV lower). Here k is in the reciprocal axes of the conventional cell. Valleys with a barrier of under 15 meV between them count as one. Where the coupling parts the spins, a valley that is named for a point may lie beside it. Where two bands cross, the interpolation can make the crossing look like a valley.", "The sums count the calculated bands' states within 1.2 eV of the band edges, with BoltzTraP2's limit on the Fermi function's argument (fd._FD_XMAX) set to 60. For the second set, our script finds the mean squared velocity at each energy in bins of 0.005 meV, on up to eight randomly shifted k-meshes.", "BoltzTraP2 interpolated the bands from 1,502 k-points that symmetry leaves distinct, and misses further points near the edges by about 1 meV. The crystal's lattice planes lie up to 8.6 Å apart, so each k-point near a band edge was put on a line of 12 across the zone, at right angles to those planes. As a check, the sums were repeated with lines of half as many, and with a Fourier series that is smoother from one line to the next, each time with other random shifts. That changes the given tables of Seebeck coefficients and conductivities by 2% or less, with a coefficient's size taken as at least 86 μV/K and at most 500.", "The undoped values hang on the gap, and the coefficient above all on the assumption that electrons and holes have the same relaxation time. At 600 and 900 K they hold only for a perfect crystal, since a real one's defects can outnumber so few carriers. At 300 K so few carriers cross the gap that they aren't given.", "The highest power factor is sought among the dopings of 10¹⁷ to 10²¹ per cm³ that give the coefficient the carriers' own sign, and leave the Fermi level within 0.5 eV of the gap. At 300 K its coefficient is under 100 μV/K in size, so the carriers' own conduction of heat would leave a poor thermoelectric.", "The remaining notes are on the crystal's structure and ground state.", "The crystal lies 28 meV per atom above another structure of this formula, one from the Materials Project in space group C2."]}, "run_times": {"this_property": ["r²SCAN single point, 2 runs (6 atoms): 9 s (48 k-points) and 20 s (210 k-points) on 4 vCPUs (AMD EPYC).", "r²SCAN single point with band energies, 4 runs (6 atoms, 48 k-points): from 12 s (bands at 44 k-points) to 26 s (bands at 122 k-points) on 4 vCPUs (AMD EPYC), summing to 75 s.", "r²SCAN+SOC single point with band energies, 6 runs (6 atoms, 48 k-points): from 19 s (bands at 133 k-points) to 42 s (bands at 130 k-points) on 16 vCPUs, summing to 3.2 min.", "r²SCAN+SOC single point with band energies, 3 runs (6 atoms, 48 k-points): from 28 s (bands at 7 k-points) to 30 s (bands at 8 k-points) on 4 vCPUs (AMD EPYC), summing to 86 s.", "Gaussian-process model of a hybrid's correction to the bands, 3 runs: 3 to 5 s each on 4 vCPUs (AMD EPYC), summing to 12 s.", "HSE06+SOC single point with band energies, 2 runs (6 atoms, 24 k-points, light settings): 99 s (bands at 19 k-points) and 1.8 min (bands at 15 k-points) on 16 vCPUs.", "r²SCAN+SOC single point with band energies, 7 runs (6 atoms, 48 k-points, bands at 141 k-points): 61 s to 1.9 min each on 16 vCPUs (Intel Xeon), summing to 9.5 min.", "BoltzTraP2, band interpolation and Boltzmann transport, 3 runs (6 atoms, 14 bands): from 20 s to 29 s (both of those: 1,502 irreducible k-points) on 4 vCPUs (AMD EPYC), summing to 76 s.", "BoltzTraP2, band interpolation and search for valleys (6 atoms, 14 bands, 521 irreducible k-points): 6 s on 4 vCPUs (AMD EPYC).", "Together these used 4.6 vCPU-hours."]}}